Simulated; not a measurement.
{"formula": "C18H11BF2N2O2", "space_group": "P2_1", "property": "band gap", "method": {"name": "HSE06, without phonons or spin–orbit coupling, but for the values that name the coupling", "program": "dft", "known_error": ""}, "notes": ["HSE06's band edges were sought on its k-mesh, at points where the ground state's bands lie at or near their edges, and where its own levels pointed to a narrower gap. So a place that symmetry doesn't fix is usually taken from those bands, and is only rough.", "Coordinates of k are in the reciprocal axes of the conventional cell."], "structure": {"cell": {"a": 7.337, "b": 9.749, "c": 9.728, "beta": 94.12}, "sites": [["C", "2a", 0.0148, 0, 0.3982], ["C", "2a", 0.0458, 0.223, 0.3504], ["C", "2a", 0.0849, 0.6645, 0.7448], ["C", "2a", 0.1095, 0.1193, 0.4396], ["C", "2a", 0.1138, 0.9939, 0.8529], ["C", "2a", 0.1612, 0.8641, 0.9025], ["C", "2a", 0.1631, 0.0869, 0.9596], ["C", "2a", 0.1709, 0.7232, 0.8641], ["C", "2a", 0.2416, 0.0138, 0.0717], ["C", "2a", 0.2685, 0.6553, 0.9748], ["C", "2a", 0.2925, 0.5186, 0.0064], ["C", "2a", 0.3281, 0.7565, 0.0865], ["C", "2a", 0.3378, 0.5865, 0.2508], ["C", "2a", 0.3536, 0.4861, 0.1477], ["C", "2a", 0.38, 0.5541, 0.3884], ["C", "2a", 0.4162, 0.3553, 0.1863], ["C", "2a", 0.4477, 0.4244, 0.4236], ["C", "2a", 0.4671, 0.3252, 0.3225], ["H", "2a", 0.0232, 0.8979, 0.4409], ["H", "2a", 0.0546, 0.0198, 0.7516], ["H", "2a", 0.0938, 0.3274, 0.3479], ["H", "2a", 0.1446, 0.1965, 0.9558], ["H", "2a", 0.2121, 0.1281, 0.5243], ["H", "2a", 0.2953, 0.0475, 0.172], ["H", "2a", 0.3612, 0.6314, 0.4661], ["H", "2a", 0.4232, 0.2774, 0.1075], ["H", "2a", 0.4766, 0.7715, 0.0984], ["H", "2a", 0.4839, 0.4014, 0.531], ["H", "2a", 0.4827, 0.7236, 0.6507], ["B", "2a", 0.2546, 0.4301, 0.7695], ["O", "2a", 0.2569, 0.4158, 0.9223], ["O", "2a", 0.2733, 0.715, 0.2185], ["N", "2a", 0.1016, 0.5266, 0.712], ["N", "2a", 0.2389, 0.8795, 0.0363], ["F", "2a", 0.2286, 0.3007, 0.7152], ["F", "2a", 0.4232, 0.485, 0.7383]], "relaxed_in": "r²SCAN+rVV10", "starting_structure": "a measured one from the Crystallography Open Database"}, "values": {"band_gap_eV": 2.34, "gap_type": "indirect, but nearly direct", "valence_top_at": "zone-boundary point k = (0, 0, 0.5)", "conduction_bottom_at": "zone-boundary point k = (0.5, 0, −0.5)", "least_direct_gap_eV": 2.37, "least_direct_gap_at": "near k = (0.02, 0, −0.11)", "band_gap_with_spin_orbit_eV": 2.34}, "ground_state": {"method": "r²SCAN+rVV10", "program": "dft", "energy_above_hull_meV_per_atom": 261, "band_gap_eV": 1.85, "magnetic_order": "none"}, "notes_on_the_results": {"notes": ["Spin–orbit coupling doesn't change the gap in r²SCAN on this structure, and so is taken not to change HSE06's."]}, "run_times": {"this_property": ["HSE06 single point with band energies (72 atoms, 16 k-points, bands at 6 k-points): 74 s on 32 vCPUs (Intel Xeon).", "r²SCAN single point, 2 runs (72 atoms): 19 s (16 k-points) and 49 s (60 k-points) on 16 vCPUs (Intel Xeon).", "r²SCAN single point with band energies, 3 runs (72 atoms, 16 k-points): from 27 s (bands at 10 k-points) to 65 s (bands at 68 k-points) on 16 vCPUs (Intel Xeon), summing to 2.1 min.", "r²SCAN+SOC single point with band energies (72 atoms, 16 k-points, with a search for the band edges over many further k-points): 3.8 min on 16 vCPUs (Intel Xeon).", "Together these used 2.5 vCPU-hours.", "Of these, the runs added for a study of the band edges with spin–orbit coupling (methods run: r²SCAN, r²SCAN+SOC) used 1.9 vCPU-hours.", "A calculation may also rest on runs that weren't added for it."]}}